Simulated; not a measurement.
{"formula": "In2GaSn3", "space_group": "Cmmm", "property": "optical response and colour of a metal", "method": {"name": "r²SCAN", "program": "dft", "known_error": "In our tests on 21 metals, its reflectance near 633 nm missed the measured one by 4 percentage points in the median, but by 19 to 28 in copper, TiN and AuAl₂, and in an earlier test by 38 in VN."}, "notes": ["The spectrum is that of independent particles, without local fields or spin–orbit coupling. The free electrons' damping isn't calculated, but taken as 0.1 eV. The transitions between bands are smeared by 0.1 eV, and their lifetimes, which would smooth peaks and dips, are left out.", "A reflectance is a flat surface's at normal incidence, and the colour is that of its mirror reflection in daylight. They and ε are means over polarisations. The film is free-standing and has that mean ε, and the sunlight is AM1.5G. The sphere is far smaller than the wavelength, and a value for a range is a mean over photon energy.", "The lowest plasmon is taken as the first energy at which ε₁ rises through zero with an ε₂ under 2, or under 5 if that zero is sharp. The strongest peak of energy loss can lie far higher. Over 8 eV ε₁ often grazes zero, so the plasmon can be many eV wide, and another zero could have counted. Its energy hasn't been tested against measurement.", "The remaining notes are on the crystal's structure and ground state.", "r²SCAN puts grey tin, the reference for Sn, about 0.1 eV per atom too far below white tin, the metal (against the real difference in Mehl et al., arXiv:2010.07168). So a metal's formation energy can be about 0.1 eV too high for each Sn atom, as our fit to measured intermetallics also finds, with a wide scatter. That changes its energy above the hull only where elemental Sn is a competing phase."], "structure": {"cell": {"a": 5.335, "b": 16.163, "c": 3.562}, "sites": [["In", "4i", 0, 0.3188, 0], ["Ga", "2a", 0, 0, 0], ["Sn", "2c", 0.5, 0, 0.5], ["Sn", "4j", 0, 0.1433, 0.5]], "relaxed_in": "r²SCAN", "starting_structure": "a calculated one from the Alexandria database"}, "values": {"unscreened_plasma_energy_of_free_electrons_eV": 8.85, "least_unscreened_plasma_energy_over_polarisations_eV": 7.66, "polarisation_of_plasmon_and_onset": "along c", "lowest_plasmon_eV": 12.62, "interband_onset_eV": null, "reflectance_percent": {"450 nm": 89, "550 nm": 89, "633 nm": 87, "650 nm": 87}, "permittivity_at_633_nm": {"ε1": -45, "ε2": 25}, "interband_ε2": {"0.5 eV": 138, "0.75 eV": 113, "1 eV": 89, "1.25 eV": 58, "1.5 eV": 37, "2 eV": 22, "3 eV": 5.8, "5 eV": 1.2}, "plasmonic_quality_−ε1/ε2_at_633_nm": 1.8, "colour_CIELAB": {"L*": 95, "a*": 0, "b*": -1, "C*": 1}, "sunlight_absorbed_by_an_opaque_piece_percent": 11, "daylight_through_a_10_nm_film_percent": 10, "width_of_hyperbolic_range_eV": 0.0, "absorption_of_a_small_sphere_in_water_um2_per_um3": {"400 to 700 nm": 3.5, "700 to 1350 nm": 1.0}, "mean_interband_ε2_from_800_to_2500_nm": 84}, "ground_state": {"method": "r²SCAN", "program": "dft", "energy_above_hull_meV_per_atom": 154, "magnetic_order": "none"}, "notes_on_the_results": {"notes": ["The free electrons' plasma energy is 8.85 eV (9.2 along a, 7.7 along b and 9.6 along c). The plasmon is given for light polarised along c, where the crystal conducts best. With the transitions between bands, the lowest plasmon lies at 12.62 eV, where that polarisation's ε₁ rises through zero and ε₂, with the free electrons' part, is 0.14.", "For light polarised along c, the ε₂ of the transitions between bands is already over 1 at 0.3 eV, the lowest energy that is looked at, so no onset is given. A clear window, in which it stays under 1 just above the plasmon, is looked for only where the plasmon lies under 5 eV.", "At 633 nm, depending on the polarisation, it reflects 87% along a, 86% along b and 89% along c, a contrast of 3 points.", "The absorption of a small sphere of it in water has no strong, clear peak between 0.5 and 5 eV, but rises to 58 μm² per μm³ by 5 eV. The sphere's plasmon needs ε₁ near −3.5 and a small ε₂."]}, "run_times": {"this_property": ["r²SCAN single point with independent-particle optics (6 atoms, 384 k-points, 192-point k-mesh for the optics, 86 bands, k·p interpolation between the k-points): 70 s on 4 vCPUs (AMD EPYC)."]}}